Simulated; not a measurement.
{"formula": "C6H5Cu2N5", "space_group": "P2_1/c", "property": "point defect", "of": {"defect": "H vacancy", "site": ["H", "4e", 0.1507, 0.1802, 0.4384]}, "method": {"name": "r²SCAN+rVV10 supercell at one k-point, searched from several starting structures in PBEsol, corrected for its size, and set against HSE06's band edges", "program": "VASP 6.6.1, with our DFT code for the band edges and the permittivity, and pydefect 0.10.1 for the correction"}, "notes": ["The remaining notes are on the crystal's structure and ground state.", "The gap in r²SCAN+rVV10 is typically 20 to 30% too narrow, by our tests."], "caution": "Some of these results are doubtful; see the notes after them.", "values": {"host_band_gap_eV": 3.0, "stable_charges": [1, -1], "transition_levels": [{"charges": "+1/-1", "above_valence_band_eV": 1.4, "below_conduction_band_eV": 1.61}], "formation_energy_with_fermi_level_at_valence_band_top_eV": {"+1": 0.22, "-1": 3.01}, "formation_energy_with_fermi_level_in_mid_gap_eV": 1.51, "growth_for_these_energies": {"chemical_potentials_from_elements_at_0_K_eV": {"H": -0.58}, "in_equilibrium_with": ["the phases into which the crystal would decompose, in its place", "elemental C", "solid C₃H₆N₆"]}, "opposite_growth": {"chemical_potentials_from_elements_at_0_K_eV": {"H": -0.44}, "in_equilibrium_with": ["the phases into which the crystal would decompose, in its place", "elemental C", "solid C₃H₆N₆", "solid NH₃ from the Materials Project"], "adds_to_formation_energy_eV": 0.14}}, "structure": {"cell": {"a": 7.113, "b": 14.735, "c": 7.484, "beta": 92.36}, "sites": [["Cu", "4e", 0.0194, 0.0655, 0.0911], ["Cu", "4e", 0.4738, 0.0586, 0.6077], ["C", "4e", 0.0729, 0.7432, 0.9536], ["C", "4e", 0.1616, 0.0416, 0.8727], ["C", "4e", 0.1812, 0.6637, 0.935], ["C", "4e", 0.3242, 0.6731, 0.3616], ["C", "4e", 0.3388, 0.0466, 0.372], ["C", "4e", 0.4298, 0.7493, 0.8457], ["N", "4e", 0.1051, 0.239, 0.4923], ["N", "4e", 0.1456, 0.6749, 0.4137], ["N", "4e", 0.2089, 0.068, 0.2793], ["N", "4e", 0.2876, 0.0591, 0.7822], ["N", "4e", 0.3568, 0.6671, 0.8827], ["H", "4e", 0.1224, 0.5977, 0.9645], ["H", "4e", 0.1507, 0.1802, 0.4384], ["H", "4e", 0.1654, 0.2025, 0.9527], ["H", "4e", 0.382, 0.607, 0.3317], ["H", "4e", 0.4262, 0.2484, 0.1958]], "relaxed_in": "r²SCAN+rVV10", "starting_structure": "a measured one from the Crystallography Open Database"}, "ground_state": {"method": "r²SCAN+rVV10", "program": "our DFT code", "energy_above_hull_meV_per_atom": 219, "magnetic_order": "none"}, "notes_on_the_results": {"notes": ["Charges from +3 to −1 were calculated, in a supercell of 144 atoms whose images lie 10.1 Å apart. There, at one mean-value k-point, away from Γ, VASP relaxed about 27 defect structures with PBEsol, and then, with r²SCAN+rVV10, the best at each charge that the defect held. A relaxation stops, often at its first step in the second functional, once it is predicted to gain under 4 meV more in the first or 8 meV in the second, and that gain is counted. One that runs out of steps may have up to 50 meV left. The size correction (after Kumagai and Oba) uses a static permittivity of 3.9 to 5.3 by axis. Of three sites it is on the one that is lowest at a charge of +1, by 0.28 and 0.33 eV in PBEsol. Its other charges were started only there, and on another site its levels may differ. Of the five sites that H has, only three were calculated.", "Aligned by the mean electrostatic potential, HSE06's valence-band top lies 0.81 eV below r²SCAN+rVV10's, and its conduction-band bottom 0.37 eV above r²SCAN+rVV10's, whose gap is 1.82 eV with the supercell's settings. Unless it is said below, a deep level stays put while those edges move, so its depth changes by that edge's shift.", "The level (+1/−1) takes more than one electron at once (negative U), and there the charge 0 lies 0.12 eV higher.", "At a charge of +1, one C atom nearby moves 2.2 Å, into the empty site, and then has 2 N at 1.18 to 1.32 Å. At a charge of −1, its nearest N (at first 1.01 Å away) moves about 0.05 Å outwards.", "By these energies the crystal can't form from H₂ and N₂ at 1000 K and 1 bar (−0.71 eV for H and −1.03 eV for N), so, of the growths that its competing phases allow, the one that needs the least of those gases is taken, whether or not it is the best. These energies put the crystal 219 meV per atom above its competing phases of other formulas, so it is taken as level with them, which narrows the chemical potentials' range or fixes them.", "At a charge of 0 the defect can capture a hole from the valence-band top, which frees 1.51 eV. Its luminescence isn't settled, since its level (+1/0) turns on whether one of its orbitals moves with a band edge, which is in doubt, so these numbers are only for information. The atoms then move, and give 1.21 eV to phonons, so the emission peaks at 0.30 eV. By the forces that set off that motion, the phonons' mean energy is 12 meV, and so the Huang–Rhys factor is 101. That makes the band 0.28 eV wide at half its height in the cold, and 0.59 eV at 300 K. The two states' parabolas cross 0.02 eV up, which is the classical barrier to capture without light. Any error in HSE06's gap passes into these energies. This capture is at the level (+1/0), 1.51 eV above the valence-band top and 1.49 eV below the conduction-band bottom. That isn't among the levels above, since the state at a charge of 0 misses being stable by 0.12 eV where it comes nearest. In that state, with one unpaired electron and 41% of the atoms' spin on one N, one Cu and one C, its nearest N (at first 1.01 Å away) moves about 0.05 Å outwards.", "These numbers aren't settled, and are only for information. With the Fermi level at the valence-band top, the formation energy came out at 1.74 eV at a charge of 0.", "No growth is in equilibrium with so unstable a crystal. Its own atoms' chemical potentials are on average 0.22 eV higher than those that are used, and one element's may be many times that, which would shift the formation energies, but not the levels.", "Only the nearest neighbours are listed, so longer bonds may be left out. HSE06 often makes so wide a gap too narrow, by a few tenths of an eV or, in the widest, by over 2 eV, so levels may lie further from one edge or both than is given, and one just inside the true gap may be missed. The edges' error also passes into the formation energies of charged states, and of those with a shallow or localised carrier.", "At positive charges the search also started with the atom that has lost its H bonded to a neighbouring one. The sites were compared without such starts, which only the reported one had. Where that left a charge with several likely forms, r²SCAN+rVV10 relaxed each, and chose among them. A lower form that none of the starts leads to isn't ruled out.", "The remaining notes are on the crystal's structure and ground state.", "Its volume ends 7% smaller and its cell's c ends 7% shorter than in the measured structure from which it began."], "on_the_method": {"known_error": "This sort of defect wasn't checked systematically, but donors' levels deeper than 0.1 eV were 0.4 eV from measured ones on average, and anion vacancies' 0.6 eV; formation energies were 0.5 eV off for Schottky and Frenkel pairs, nearly all in halides, and a like calculation of neutral oxygen vacancies was 0.8 eV off."}}, "run_times": {"this_property": ["Our DFT code, r²SCAN single point, 2 runs (72 atoms): 12 s (12 k-points) and 21 s (48 k-points) on 16 vCPUs (AMD EPYC).", "Our DFT code, r²SCAN single point with band energies, 4 runs (72 atoms): from 20 s (12 k-points, bands at 29 k-points) to 31 s (12 k-points, bands at 40 k-points) on 16 vCPUs, summing to 1.8 min.", "Our DFT code, HSE06 single point with band energies (72 atoms, 12 k-points, bands at 2 k-points): 4.9 min on 32 vCPUs (Intel Xeon).", "Our DFT code, r²SCAN DFPT Γ-point phonons, permittivity and Born charges with their ground state (72 atoms, 24 k-points, further k-points of its own for the field's response): 14 min on 16 vCPUs (Intel Xeon).", "pydefect, finite-size charge corrections, 26 runs: 2 to 7 s each on 4 vCPUs, summing to 81 s.", "Its runs, timed or not, include those on the perfect crystal, and any on an element, but not those behind its hull of competing phases."]}}